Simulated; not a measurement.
{"formula": "CaHf(AsO4)2", "space_group": "I-4m2", "property": "refractive index and optical absorption", "method": {"name": "r²SCAN by independent particles, moved to HSE06's gap, without excitons, local fields, phonons or spin–orbit coupling", "program": "dft", "known_error": "In our tests on 54 crystals with direct gaps over 1.2 eV, it missed the refractive index measured below the gap by 3% on average, while Abbe numbers were about a quarter too high, and absorption near the edge was often only half the measured."}, "notes": ["The remaining notes are on the crystal's structure and ground state.", "The gap in r²SCAN is typically 20 to 30% too narrow, by our tests."], "structure": {"cell": {"a": 6.919, "c": 6.136}, "sites": [["Ca", "2a", 0, 0, 0], ["Hf", "2c", 0, 0.5, 0.25], ["As", "2b", 0, 0, 0.5], ["As", "2d", 0, 0.5, 0.75], ["O", "8i", 0.1926, 0, 0.6694], ["O", "8i", 0.3236, 0, 0.0608]], "relaxed_in": "r²SCAN", "starting_structure": "a calculated one from the Alexandria database"}, "values": {"refractive_index_at_long_wavelengths": 1.84, "electronic_permittivity": 3.38, "refractive_index_at_589_nm": 1.86, "refractive_index_at_589_nm_by_polarisation": {"across c": 1.82, "along c": 1.94}, "birefringence_at_long_wavelengths": 0.114, "birefringence_at_589_nm": 0.119, "abbe_number": 52, "onset_of_direct_absorption_at_1_per_μm_eV": 6.08, "onset_above_band_gap_eV": 0.38, "onset_of_direct_absorption_at_10_per_μm_eV": 6.91, "direct_absorption_at_589_nm_per_μm": 0, "efficiency_of_an_ideal_solar_cell_0.5_μm_thick_by_direct_absorption_percent": 0.0}, "ground_state": {"method": "r²SCAN", "program": "dft", "energy_above_hull_meV_per_atom": 19, "magnetic_order": "none"}, "notes_on_the_results": {"notes": ["Every transition is moved up by 1.26 eV, which makes the least direct gap 5.71 eV, as in HSE06. That is also its band gap, to within 0.02 eV.", "The transition across r²SCAN's least direct gap, at Γ, is forbidden or nearly so: its Kane energy 2|p|²/m is under 0.01 eV. The first transition at that point whose mean Kane energy is 1 eV or more lies 0.31 eV higher.", "Direct absorption that is under 1 per μm, but can still matter in a thick piece, begins at the least direct gap of 5.71 eV.", "Some polarisation reaches 1 per μm at 6.05 eV, and at 6.23 eV all of them do, a spread of 0.17 eV. By axis, it is first reached at 6.05 eV across c and 6.23 eV along c.", "Up to 13 eV, the mean ε₂, smoothed by 0.1 eV, has peaks of 5.1 at 8.6 eV and 3.8 at 10.4 eV.", "The onsets share the error of HSE06's gap. In our tests on crystals other than halides to which it gave 4 to 6 eV, HSE06 missed 14 measured band gaps by 0.4 eV on average, nearly always too narrow, and 28 edges of absorption by as much, either way."]}, "run_times": {"this_property": ["HSE06 single point with band energies (12 atoms, 32 k-points, bands at 2 k-points): 12 s on 16 vCPUs (AMD EPYC).", "r²SCAN single point with independent-particle optics (12 atoms, 5×5×5 k-mesh, 101 bands, k·p interpolation between the k-points): 39 s on 4 vCPUs (AMD EPYC).", "r²SCAN single point with independent-particle optics (12 atoms, 5×5×5 k-mesh, 1 k-point for the optics, 31 empty bands): 14 s on 4 vCPUs (AMD EPYC).", "Together these used 6.7 vCPU-minutes."]}}